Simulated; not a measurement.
{"property": "adsorption energy", "adsorbate": "SiHMe3", "adsorbate_name": "trimethylsilane", "adsorbate_formula": "C3H10Si", "surface": "bare θ-TaN(0001), ending in Ta", "series": ["Adsorption of trimethylsilyl compounds, Me3SiX, on bare θ-TaN(0001), ending in Ta, changing the group X"], "definition": "The energy of the slab with one adsorbate, less those of the relaxed clean slab and the free adsorbate, so that a negative one means binding. It has no zero-point, thermal or spin–orbit term.", "method": "Plane-wave PAW DFT, with a dipole correction and Gaussian smearing of 0.2 eV, extrapolated to none. r²SCAN+rVV10 relaxed the slabs at a cutoff of 570 eV with a shifted 2×2 mesh, and their energies are single points with a shifted 3×3 mesh. rev-vdW-DF2 and vdW-DF2 each relaxed the lowest structure and its references again, with no search of its own (so a looser form may be lower in it) and with the slab scaled to its own lattice, at 510 eV (570 for vdW-DF2). The free adsorbate is in a box, at Γ with 0.01 eV of smearing, relaxed from a conformer that the learned potential OrbMol chose. The DFT code's cutoffs are the middle of a smooth edge, and its single points have its search for lower electronic states. The slab's runs have no spin.", "slab": "The slab was cut from the bulk crystal, with 7 atomic layers, and Ta outermost on both sides. The lowest 3 are held at the bulk's places. Its cell has 48 Ta and 36 N, and one adsorbate on one side, which is 1.12 per nm².", "search": "The learned potential PET-MAD with D3 and another learned potential proposed poses from 240 starts and 48 further moves. DFT took a few steps in 17 trials, and went on to relax 11. The search was for the whole molecule, and didn't look for its reactions, whose products may lie much lower. Whichever whole structure was lowest was relaxed further, with a tolerance of 0.005 eV/Å, and 1 that then reacted was dropped, with any similar ones. Starts were put in contact, so a barrier may lie between the gas and a structure here.", "known_errors": "Against 5 measured energies of small molecules on RuO₂, IrO₂ and TiN, r²SCAN+rVV10 failed our check. It missed them by 0.47 eV on average (41% of their mean), mostly binding too strongly. The other methods' errors in the energies were 31% in rev-vdW-DF2, 17% in vdW-DF2 and 36% in RPBE. None of those adsorbates had Si. Against the RPA on its own structures, on Cu, Ru, Mo and TiN, r²SCAN+rVV10 bound molecules more strongly by 0.42 eV on average (44%, in 38 cases), and atoms and radicals by 0.45 eV (12%, in 17). rev-vdW-DF2 did so by 21% and 13%. In 70 random cases, two searches that were at least as thorough as this one differed by over 0.05 eV in five (by up to 1.2 eV, or about 50%), and in a sixth only one of them found a minimum with the molecule whole. So a lower structure is missed in a few per cent or more. In 25 cases, 1.3 to 2 times the area moved the energy by 0.02 eV on average (1%), and 0.19 at most. On ten metallic faces two more held layers moved CO's and O's energies by 0.06 eV on average (2%), and by 0.13 at most.", "notes": ["θ-TaN has the structure of WC, and isn't the usual hexagonal phase, ε. Barrier films are mostly cubic or amorphous.", "The energies here count from a higher, metastable form."], "adsorption_energy_eV": {"r²SCAN+rVV10": -0.46, "rev-vdW-DF2": -0.32, "vdW-DF2": -0.3}, "agreement": "The 3 functionals agree on the sign. They span 0.16 eV, or 35% of r²SCAN+rVV10's value.", "lower_product_from_another_start": {"about": "So in r²SCAN+rVV10 the whole adsorbate is at best metastable. The barrier to this wasn't calculated and may be high, and other products may lie lower.", "binding": "It is split into C3H9Si (bonded to the surface's Ta) and H (bonded to the surface's Ta). Within the adsorbate 1 Si–H bond opened.", "energy_from_the_same_zero_eV": {"r²SCAN+rVV10": -3.37, "rev-vdW-DF2": -2.87, "vdW-DF2": -1.71}}, "in_r²SCAN+rVV10": {"geometry": {"about": "A bond here is a distance within 0.4 Å of the sum of two covalent radii, or 0.3 Å with H.", "binding": "1 of its H is bonded to 1 Ta of the surface; 1 of its C is bonded to 1 Ta of the surface.", "bonds_to_the_surface": {"adsorbate H (which had bonds to 1 C) to surface Ta (which had 3 N among its neighbours)": {"ang": [2.24], "bond_index_ICOBI": [0.07]}, "adsorbate C (which had bonds to 3 H and 1 Si) to surface Ta (which had 3 N among its neighbours)": {"ang": [2.73], "bond_index_ICOBI": [0.16]}}, "height_of_its_lowest_C_over_the_outermost_Ta_ang": 2.76, "its_most_changed_bonds_free_and_adsorbed_ang": {"C–H": [[1.093, 1.128], [1.092, 1.108], [1.093, 1.098], [1.093, 1.096]], "Si–C": [[1.87, 1.895], [1.87, 1.863], [1.87, 1.864]]}, "largest_move_in_the_slab_but_for_H_ang": {"Ta": 0.07}, "shortest_distance_to_its_periodic_images_ang": 6.05}, "parts_of_the_energy_eV": {"straining_the_slab": 0.06, "straining_the_adsorbate": 0.09, "between_its_periodic_images_without_the_slab": 0.0, "joining_the_two_in_those_shapes": -0.61}, "rVV10's_term_within_the_whole_eV": -0.4, "bader_charges_e": {"net_on_the_adsorbate's_atoms": -0.1, "at_its_closest_bonds_before_and_after": {"adsorbate H (which had bonds to 1 C)": [0.0, -0.06], "adsorbate C (which had bonds to 3 H and 1 Si)": [-0.73, -0.79], "surface Ta (which had 3 N among its neighbours)": [0.79, 0.85]}}, "dipole_of_the_free_adsorbate_debye": 0.62, "work_function_clean_and_covered_eV": [5.23, 4.49], "d_band_centre_of_the_clean_site_from_the_fermi_level_eV": {"Ta": 1.42}, "other_relaxed_structures": [{"binding": "1 of its H is bonded to 1 Ta of the surface.", "closest_bonds": ["adsorbate H (which had bonds to 1 C) to surface Ta (which had 3 N among its neighbours), 2.22 Å"], "energy_from_the_same_zero_eV": -0.45}, {"binding": "2 of its H are each bonded to 1 Ta of the surface.", "closest_bonds": ["adsorbate H (which had bonds to 1 C) to surface Ta (which had 3 N among its neighbours), 2.29 Å", "adsorbate H (which had bonds to 1 C) to surface Ta (which had 3 N among its neighbours), 2.29 Å"], "energy_from_the_same_zero_eV": -0.44}], "structure": {"about": "In Å, from the slab's nearest atom, with z along the outward normal.", "cell_ang": [[10.15, 0.0, 0.0], [-5.075, 8.79, 0.0], [0.0, 0.0, 30.0]], "adsorbate": ["Si 0.75 1.13 4.06", "H 0.18 0.55 5.31", "C 2.60 1.32 4.22", "H 2.86 2.00 5.04", "H 3.02 1.75 3.30", "H 3.09 0.37 4.39", "C -0.08 2.75 3.68", "H 0.02 3.45 4.52", "H -1.14 2.63 3.47", "H 0.39 3.24 2.81", "C 0.40 -0.14 2.69", "H -0.63 0.00 2.30", "H 1.18 0.05 1.90", "H 0.51 -1.17 3.02"], "nearest_atoms_of_the_slab": ["Ta 0.00 0.00 0.00", "Ta 2.55 1.49 -0.08", "Ta 2.56 -1.49 -0.07", "Ta 0.01 2.95 -0.07", "Ta -2.54 -1.47 -0.07", "Ta -2.54 1.46 -0.08", "Ta 0.01 -2.96 -0.08", "N 0.85 1.46 -1.52", "N 0.85 -1.46 -1.53", "Ta 2.54 4.39 -0.07"]}}, "as_the_other_functionals_relaxed_it": {"rev-vdW-DF2": {"lattice_longer_by_percent": 0.3, "binding": "Its H is near enough to the surface's Ta for a long or partial bond.", "distance_from_its_H_to_Ta_ang": 2.35}, "vdW-DF2": {"lattice_longer_by_percent": 2.7, "binding": "No atom of it is within bonding distance of the surface, and it has no ordinary hydrogen bond.", "distance_from_its_H_to_Ta_ang": 3.2}}, "orbital_levels_from_the_vacuum_eV": {"about": "An empty level within 1.2 eV of the vacuum is left out.", "r²SCAN+rVV10": {"free_adsorbate": {"highest_filled": -7.49}}}, "runs_below": "They are those on the slab with its adsorbate, and any that ran out of memory. The references' had like inputs, and are left out with their warnings. The first steps were stopped after six on purpose, which the DFT code can call a failure.", "run_times": ["relaxations with a learned potential, and not DFT (98 atoms): 21 s on one shared H100.", "search for poses with the learned potential PET-MAD-S 1.6.0 and D3 (98 atoms): 1,221 s on 16 vCPUs (AMD EPYC).", "r²SCAN+rVV10 first steps from several poses in the DFT code, 5 runs (98 atoms): 978 to 3,633 s each on 8 vCPUs (AMD EPYC, Intel Xeon).", "r²SCAN+rVV10 relaxation, 12 runs (98 atoms): 191 to 1,531 s each on 8 vCPUs (AMD EPYC, Intel Xeon).", "run in the DFT code that needed more memory, 3 runs: 762 to 1,379 s each on 8 vCPUs (AMD EPYC, Intel Xeon).", "r²SCAN+rVV10 single point, 2 runs (98 atoms): 528 to 723 s each on 16 vCPUs (AMD EPYC, Intel Xeon).", "r²SCAN+rVV10 single point, 3 runs (98 atoms): 781 to 1,021 s each on 8 vCPUs (AMD EPYC, Intel Xeon).", "rev-vdW-DF2 relaxation, 2 runs (98 atoms): 225 to 1,146 s each on 8 vCPUs (Intel Xeon).", "rev-vdW-DF2 single point, 2 runs (98 atoms): 153 to 302 s each on 8 vCPUs (Intel Xeon).", "vdW-DF2 relaxation, 2 runs (98 atoms): 878 to 923 s each on 8 vCPUs (Intel Xeon).", "vdW-DF2 single point, 2 runs (98 atoms): 220 to 231 s each on 8 vCPUs (AMD EPYC, Intel Xeon)."]}